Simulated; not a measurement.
{"material": "monolayer MoSSe (S side down) on Mg(0001)", "family": "contacts to monolayer semiconductors", "design": {"channel": "S-down-MoSSe", "contact": "Mg", "face": null}, "system": "monolayer MoSSe (S side down) on Mg(0001)", "channel": "MoSSe (S side down)", "contact": "Mg", "contact_structure": "hcp", "contact_face": "(0001)", "method": "One unstrained sheet on a slab of the contact, relaxed in r²SCAN+rVV10 by our DFT code, with 0.1 eV of Gaussian smearing, from a structure that the learned potential PET-MAD had chosen and relaxed. The Fermi level and the electrostatic potential are from r²SCAN+rVV10 single points in our DFT code. The work of separation is from r²SCAN+rVV10 single points on the whole and its two parts, in our DFT code. The free sheet's HSE06 band edges, from our DFT code, with corrections for spin–orbit coupling and the k-mesh from r²SCAN+rVV10 in VASP 6.6.1 (our patched build), are placed by the electrostatic potential at the sheet's innermost atoms. The values are the cells' weighted mean. The sheet can shift the work function even of this contact's underside, so that is taken from a single point on each bare slab, with the contact's atoms left in place, in r²SCAN+rVV10 in our DFT code. The change in the vacuum level is counted from that bare underside too, so it includes any change that the sheet makes by moving the contact's top atoms.", "check_against_measurements": {"summary": "Against published spectra of 18 monolayers on clean conductors (such as those of Bruix et al.), hole barriers were 0.20 eV off (root mean square, and 0.64 at worst), and the change from one channel to another 0.13 eV off, while three monolayer transistors' electron barriers (Xing et al. and Liu et al.) were 0.16 to 0.63 eV under the calculated ones. The change from one contact to another is much less sure: in those spectra it was 0.23 eV off, no better than predicting no change (0.20), and in devices, mostly of thicker flakes that were calculated as one sheet, it was 0.34 eV off against 0.42, a gain that rests on one laboratory's series, with only 5 of 14 large calculated changes measured at half their size or more. One more measured contact gave no result, as its relaxation didn't settle. A later comparison, with one spectrum each of MoSSe, WSSe, PtTe₂, phosphorene, arsenene and PbI₂ (such as that of Sakano et al.), was worse: their hole barriers were 0.38 eV off (0.73 for phosphorene), and a change of channel 0.41 eV, against 0.73 for predicting none. Beyond those, only the dichalcogenides of Mo and W, PtSe₂, InSe and GaSe were compared. The other properties, the metallic compounds and most of the other contacts weren't.", "properties": {"electron barrier": {"bar": "missed, with an error of 0.23 eV in a change of contact in spectra, against 0.20 for predicting no change, though it met the bar in devices and, over all the spectra, for a change of channel", "least_change_taken_as_resolved": "0.45 eV"}, "hole barrier": {"bar": "missed, with an error of 0.23 eV in a change of contact in spectra, against 0.20 for predicting no change, though it met the bar in devices and, over all the spectra, for a change of channel", "least_change_taken_as_resolved": "0.45 eV"}}, "failed": {"a barrier's change between two contacts, against spectra": "an error in a change of 0.23 eV, against a bar of 0.40 and 0.20 for predicting no change, though it beat that against devices"}}, "limits": "This is an ideal, clean and static contact to an undoped sheet, unlike a metal that is evaporated straight onto one. The free sheet's edges are moved rigidly, which leaves out the contact's screening of the gap and the mixing of their states. Barriers read from transistors can be far lower. Only pure Fe, Co and Ni have spin, and no charge density wave is looked for, though a contact's free top layer can relax into one. A thin slab's work function and the change in its vacuum level swing with its thickness, and the sheet can settle differently on each slab. Here the two slabs' changes are 0.08 eV apart (2.0% of the work function).", "notes": ["its edges are moved with the potential at its middle, so once carriers enter a band that lies on one side, the barriers can be off by about 0.3 eV"], "caution": "Some of these results are doubtful; see the notes after them.", "definitions": "The electron barrier is the sheet's conduction edge less the Fermi level, and the hole barrier the Fermi level less its valence edge. The spacing is between the two facing planes of atoms. The work of separation parts the two without letting either relax.", "free_sheet": {"structure": "Janus 2H", "lattice_A": [3.237, 3.237], "ionisation_energy_eV": 6.376, "electron_affinity_eV": 4.429}, "values": {"electron_barrier_eV": 0.275, "hole_barrier_eV": 1.672, "work_function_of_slab_underside_eV": 3.901, "vacuum_level_change_on_adding_sheet_eV": 0.122, "rigid_work_of_separation_J_per_m2": 0.708, "spacing_between_outer_planes_A": 2.611}, "cells": [{"contact_thickness": "4 planes", "contact_strains": [0.0199, 0.0199], "area_A2": 9.07, "weight": 0.5, "values": {"electron_barrier_eV": 0.249, "hole_barrier_eV": 1.698, "work_function_of_slab_underside_eV": 3.913, "vacuum_level_change_on_adding_sheet_eV": 0.084, "rigid_work_of_separation_J_per_m2": 0.737, "spacing_between_outer_planes_A": 2.587}, "largest_force_eV_per_A": 0.008, "structure_from_learned_potential": {"cell_A": [[3.237, 0.0, 0.0], [-1.618, 2.803, 0.0], [0.0, 0.0, 27.456]], "symbols": ["Mo", "S", "Se", "Mg", "Mg", "Mg", "Mg"], "positions_A": [[1.618, 0.949, 18.759], [1.619, 2.818, 17.244], [1.618, 2.816, 20.456], [0.007, 0.001, 14.658], [0.0, 1.869, 12.154], [0.0, 0.0, 9.586], [0.0, 1.869, 7.0]]}, "structure_after_dft": {"cell_A": [[3.237, 0.0, 0.0], [-1.618, 2.803, 0.0], [0.0, 0.0, 27.456]], "symbols": ["Mo", "S", "Se", "Mg", "Mg", "Mg", "Mg"], "positions_A": [[1.624, 0.949, 18.755], [1.624, 2.818, 17.212], [1.624, 2.818, 20.452], [0.002, 0.003, 14.625], [0.0, 1.869, 12.128], [0.0, 0.0, 9.647], [0.0, 1.869, 7.074]]}}, {"contact_thickness": "5 planes", "contact_strains": [0.0199, 0.0199], "area_A2": 9.07, "weight": 0.5, "values": {"electron_barrier_eV": 0.302, "hole_barrier_eV": 1.646, "work_function_of_slab_underside_eV": 3.889, "vacuum_level_change_on_adding_sheet_eV": 0.161, "rigid_work_of_separation_J_per_m2": 0.679, "spacing_between_outer_planes_A": 2.635}, "largest_force_eV_per_A": 0.021, "structure_from_learned_potential": {"cell_A": [[3.237, 0.0, 0.0], [-1.618, 2.803, 0.0], [0.0, 0.0, 30.0]], "symbols": ["Mo", "S", "Se", "Mg", "Mg", "Mg", "Mg", "Mg"], "positions_A": [[1.621, 0.949, 21.302], [1.621, 2.818, 19.787], [1.62, 2.817, 23.0], [0.007, 0.001, 17.203], [0.0, 1.869, 14.704], [0.0, 0.0, 12.154], [0.0, 1.869, 9.586], [0.0, 0.0, 7.0]]}, "structure_after_dft": {"cell_A": [[3.237, 0.0, 0.0], [-1.618, 2.803, 0.0], [0.0, 0.0, 30.0]], "symbols": ["Mo", "S", "Se", "Mg", "Mg", "Mg", "Mg", "Mg"], "positions_A": [[1.626, 0.951, 21.378], [1.626, 2.819, 19.834], [1.626, 2.82, 23.074], [-0.001, 0.005, 17.198], [0.0, 1.869, 14.654], [0.0, 0.0, 12.098], [0.0, 1.869, 9.552], [0.0, 0.0, 6.978]]}}], "notes_on_the_results": {"notes": ["the sheet is polar, so its ionisation energy and affinity are those of the side that faces the contact; on the free sheet's far side the vacuum level differs from that side's by −0.74 eV, in r²SCAN+rVV10", "some of the sheet's atoms lie about a bond's length from the contact's, so mixed states may lie in its gap"]}, "run_times": ["starting structure from the learned potential PET-MAD, 2 runs (7 to 8 atoms): 14 to 17 s each on 16 vCPUs (Intel Xeon).", "r²SCAN+rVV10 relaxation in our DFT code, 2 runs (7 to 8 atoms): 21 to 30 s each on 16 vCPUs (AMD EPYC, Intel Xeon).", "r²SCAN+rVV10 single point in our DFT code, 2 runs (7 to 8 atoms): 21 to 31 s each on 16 vCPUs (AMD EPYC, Intel Xeon).", "r²SCAN+rVV10 single points on the whole and its two parts in our DFT code, 2 runs (7 to 8 atoms): 22 to 28 s each on 16 vCPUs (AMD EPYC, Intel Xeon).", "single point in r²SCAN+rVV10, in our DFT code, 2 runs (4 to 5 atoms): 7 to 10 s each on 8 vCPUs (AMD EPYC)."]}